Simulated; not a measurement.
{"title": "A matched pair for the selective deposition of SiGe or Ge: GeH₄, with no inhibitor, on bare Si and on dried SiO₂", "precursor": "GeH₄ [germane]", "series": ["Selective deposition: each precursor, with no inhibitor, on two surfaces. The first is bare Si(100), with buckled dimers (p(2×2)), and the second is dried amorphous SiO₂, with strained, exposed Si and 1.4 free OH per nm²", "Selective deposition: GeH₄ [germane], with no inhibitor, on two surfaces. The first is bare Si(100), with buckled dimers (p(2×2)), and the second is each member in turn"], "method": "Plane-wave PAW DFT, on periodic slabs. Learned potentials quenched any glass and proposed the poses and paths, and r²SCAN+rVV10 refined the lowest, so it gives the structures, bond lengths and charges. The other functionals' energies are single points on those structures, with hybrids only where the slab has a gap. A lower pose or path may exist, and only a few sorts of first reaction were searched.", "known_errors": "Such calculations failed our test of whether they predict a measured selectivity. A kinetic rule, which we fixed beforehand, turned their energies into a call of growth on one surface, on the other, or with no selectivity. It was right for 22 of 50 published cases (44%), where always saying “no selectivity” is right for 25. Of the 25 selective cases it got 6 and had 3 backwards, and it called 9 of the other 25 selective. Where all the functionals agreed it was right for 19 of 38. On 24 further cases it got 11, as does that same guess. This tests the slabs, the energies and that rule together, and says nothing of any one energy's accuracy. The simpler comparisons of rates that are given here weren't tested themselves, and neither they nor the methods' agreement should be read as a forecast of whether or where a film grows. Each surface is one small, ideal patch, which is taken to stay as it is. A rate is that of the most reactive site that was found, however scarce, so a face with few such sites can seem as reactive as one with many. Steps, grain boundaries, dirt, later reactions, the precursor's decomposition in the gas and the growth of nuclei are left out, so a ratio of first steps' rates isn't a film's selectivity. This method's transition states missed our check against measurements: r²SCAN+rVV10 put 18 of 19, mostly of small molecules on silicon and metals, lower against the gas than experiments do, and was off by 0.38 eV on average (76% of their mean size, or 3.7 decades in a rate at 250 °C), and rev-vdW-DF2 by 0.30 eV (59%). A second check judged r²SCAN+rVV10's mean errors by pass marks that we fixed beforehand. Its measurements are mostly of small molecules, and its desorptions mostly of weakly bound ones, near 200 K. The 55 free-energy barriers to desorption from metals were 22% off, mostly too high, which passes, but is no better than guessing one value for all (rev-vdW-DF2 was 30% off, mostly too low, and misses). Without Au and Ag r²SCAN+rVV10's error is 32%, which would miss. The 31 on bare oxides and graphite were 18% off, which passes (rev-vdW-DF2 was 29% off, and misses). The 20 prefactors of desorption were 1.5 decades off, mostly too high, which only just passes, but is no better than guessing one value for all. The 16 free-energy barriers to a first reaction on metals were 26% off, mostly too low, which misses (rev-vdW-DF2 was 26% off, mostly too low, and misses). The 14 free-energy barriers to a layer's decomposition on metals were 51% off, mostly too high, which misses, and is no better than guessing one value for all (rev-vdW-DF2 was 50% off, and misses). The worst was four times too high, in a perfect layer that left its fragments no free site, and 3 more layers gave no value. The 10 chances that a precursor reacts at a collision were 4.2 decades off, too high in 8, which misses, and is no better than guessing one value for all (rev-vdW-DF2 was 4.0 decades off, too high in 8, and misses). About half of those references are our estimates from the dose that saturates a face, whereas the calculation is for its best site. The 12 chances that H₂ or CH₄ reacts at a collision with a metal were 1.6 decades off, too high in 12, which passes (rev-vdW-DF2 was 1.0 decades off, too high in 10, and passes). The 43 full layers' densities were 27% off, which misses. On metals the outcome was right for 42 of 43 molecules that react on heating, and 18 of 27 that leave whole, which misses. Another 5 of its slowest cases hadn't ended. No rate was checked for a precursor of Mo, Ru or Hf, on a native oxide, or for any precursor on a layer. The dried SiO₂ slab isn't in its lowest form. The values here count from the slab as it was prepared, unless they say otherwise. ", "definitions": "Energies are electronic ones, in eV, with no zero-point term. A binding energy, a top and a reaction energy count from the surface and the molecule apart, and are negative where they lie lower. A reaction's top is its highest saddle, or what stands in for one, and its products may lie higher still. Its barrier is that top above the whole molecule's bound state, as it's given. No barrier was searched between that state and the gas or a path's start, so the desorption barrier is taken as the binding's size. A reaction's values are those of the site where its path was followed, and its product may lie lower at another. A table of the fastest reaction's rates takes each method's own fastest at each temperature. A star marks what is bound to the surface, and ·H a molecule or ligand that has taken up a hydrogen.", "rates": {"about": "Rates are by transition-state theory, from each named method's energies on r²SCAN+rVV10's structures, with a value for each temperature. The spread is the range of the methods' logarithms. rev-vdW-DF2 and optB88-vdW are close kin, so their agreement shows little. Gases are ideal, with their translation, rigid rotation, symmetry number and spin. Calculated vibrations are r²SCAN+rVV10's harmonic ones, of the whole molecule and of the surface's light atoms that it engages. A small imaginary one counts as real, and any under 50 cm⁻¹ is raised to that. Estimated vibrations come from a rule of ours, which turns a gas's rigid motions into soft vibrations and is fitted to calculated ones, so their prefactors are only typical ones. On 919 calculated states, most of them outside that fit, it misses the free energy's thermal part by 12% on average (about 13-fold in a rate at 280 °C), and by far more with bulky ligands, so it's shifted to match a like calculated state where there is one. Every site is taken to cover 0.2 nm², to match the calculated one, to ignore its neighbours and to trap each molecule that strikes it while it's empty. Desorption follows from that by detailed balance. “At once” marks a constant over kT/h, about 10¹³ s⁻¹, where this theory fails and no spread is given. A reaction's rate is how fast an unreacted site is converted for good, if that were its only reaction. A product can fall back until its by-product leaves, or until a further step uses it up, which is assumed to take a second. Only the time that a site spends unreacted is counted, so a rate can exceed that step's. The rate includes the wait for a molecule, so it can't exceed the collisions, and methods that all reach that limit may still differ on the barrier. Tunnelling, other conformers and a weakly bound molecule's free gliding are left out, so the spread isn't the whole error. These are single steps on an ideal face, and not rates of growth.", "celsius": [400, 500, 600], "pressures_Pa": {"precursor": 10}}, "surfaces": {"bare Si": {"is": "bare Si(100), with buckled dimers (p(2×2))", "note": "The p(2×2) buckling stands in for the real face's closely related c(4×2).", "slab's_band_edges_from_the_vacuum_eV": {"r²SCAN+rVV10": {"highest_filled": -5.35, "lowest_empty": -4.9}, "HSE06-D3(BJ)": {"highest_filled": -5.51, "lowest_empty": -4.7}}}, "dried SiO₂": {"is": "dried amorphous SiO₂, with strained, exposed Si and 1.4 free OH per nm²", "note": "This is one patch of 1.5 nm² of one glass, whose sites differ from each other and from other patches'. It has strained small rings, and hollows about 5 Å deep. Its two silanols are a vicinal pair, with no hydrogen bond. One top Si is strongly flattened, and may be unusually reactive.", "slab's_band_edges_from_the_vacuum_eV": {"r²SCAN+rVV10": {"highest_filled": -8.0, "lowest_empty": -2.2}, "HSE06-D3(BJ)": {"highest_filled": -8.93, "lowest_empty": -2.02}}}}, "precursor_on_the_clean_surfaces": {"bare Si": {"cell": "1.18 nm², 72 atoms before the gas, 2×2 k-points and 510 eV", "doubts": ["Scissions were searched for within a row of dimers. One across the trough between two rows is given only if a pose fell that way, and its top might be lower, as one molecule's was by 0.25 eV."], "whole_molecule": {"held_by": "one of its H, which bridges to the face's Si", "shortest_distances_Å": {"its H to the face's Si": 1.78}, "its_most_stretched_bond": "Ge–H, by 7%", "binding_energy_eV": {"r²SCAN+rVV10": -0.48, "rev-vdW-DF2": -0.42, "optB88-vdW": -0.48, "HSE06-D3(BJ)": -0.6, "spread": "0.18 eV (38%)"}, "vibrations": "calculated", "desorption": {"log10_prefactor_per_second_at_500_C": 14.4, "log10_rate_constant_per_second": {"r²SCAN+rVV10": [11.8, 12.2, 12.4], "rev-vdW-DF2": [12.2, 12.5, 12.7], "optB88-vdW": [11.9, 12.2, 12.4], "HSE06-D3(BJ)": [10.9, 11.4, 11.7], "spread": [1.3, 1.1, 1.0]}}}, "fastest_reaction_by_r²SCAN+rVV10_at_500_C": {"equation": "GeH₄ → GeH₃* + H* (one of its paths)", "sort": "scission of its Ge–H bond", "lengths_at_its_top_Å": {"Ge–H, parting": 1.81, "Ge–Si, forming": 2.97, "H–Si, forming": 1.6}, "barrier_eV": {"r²SCAN+rVV10": 0.35, "rev-vdW-DF2": 0.37, "optB88-vdW": 0.39, "HSE06-D3(BJ)": 0.4, "spread": "0.05 eV (14%)"}, "top_eV": {"r²SCAN+rVV10": -0.13, "rev-vdW-DF2": -0.06, "optB88-vdW": -0.09, "HSE06-D3(BJ)": -0.21, "spread": "0.15 eV (115%)"}, "reaction_energy_eV": {"r²SCAN+rVV10": -2.37, "rev-vdW-DF2": -2.14, "optB88-vdW": -2.23, "HSE06-D3(BJ)": -2.42, "spread": "0.28 eV (12%)"}, "vibrations": "calculated", "log10_prefactor_per_second_at_500_C": 12.4}, "log10_rate_of_the_fastest_reaction_per_site_per_second": {"r²SCAN+rVV10": [2.4, 2.3, 2.0], "rev-vdW-DF2": [1.8, 1.8, 0.9], "optB88-vdW": [2.1, 2.0, 1.4], "HSE06-D3(BJ)": [2.9, 2.8, 2.4], "spread": [1.1, 1.0, 1.5]}, "other_reactions": [{"equation": "GeH₄ → GeH₃* + H* (one of its paths)", "doubts": ["Some of these results are doubtful; see the notes after them."], "r²SCAN+rVV10": {"reaction_energy_eV": -2.2}, "notes_on_the_results": {"doubts": ["No path was found.", "Its reaction energy is that of a lower form of the product, to which no way was calculated."]}}]}, "dried SiO₂": {"cell": "1.45 nm², 95 atoms before the gas, 1×1 k-points and 540 eV", "whole_molecule": {"held_by": "no bond or hydrogen bond, going by distances", "shortest_distances_Å": {"its Ge to the face's Si": 3.88}, "bader_charge_of_the_bound_molecule_e": 0.02, "binding_energy_eV": {"r²SCAN+rVV10": -0.31, "rev-vdW-DF2": -0.28, "optB88-vdW": -0.42, "HSE06-D3(BJ)": -0.41, "ωB97M-V": -0.35, "spread": "0.14 eV (45%)"}, "vibrations": "calculated", "desorption": {"log10_prefactor_per_second_at_500_C": 13.6, "log10_rate_constant_per_second": {"r²SCAN+rVV10": [12.6, 12.7, 12.8], "rev-vdW-DF2": [12.7, 12.9, 12.9], "optB88-vdW": [11.7, 12.0, 12.2], "HSE06-D3(BJ)": [11.8, 12.0, 12.2], "ωB97M-V": [12.3, 12.4, 12.6], "spread": [1.0, 0.9, 0.7]}}}, "fastest_reaction_by_r²SCAN+rVV10_at_500_C": {"equation": "GeH₄ → GeH₃* + H*, with the H going to the face's O, opening one of the face's Si–O bonds", "doubts": ["Some of these results are doubtful; see the notes after them."], "sort": "loss of a proton from its Ge–H to the face's O", "lengths_at_its_top_Å": {"Ge–H, parting": 1.81, "O–Si, parting": 1.94, "H–O, forming": 1.32, "Ge–Si, forming": 2.64}, "bader_charge_of_the_gas's_atoms_at_its_end_e": 0.57, "barrier_eV": {"r²SCAN+rVV10": 1.28, "rev-vdW-DF2": 1.21, "optB88-vdW": 1.33, "HSE06-D3(BJ)": 1.33, "ωB97M-V": 1.56, "spread": "0.35 eV (27%)"}, "top_eV": {"r²SCAN+rVV10": 0.97, "rev-vdW-DF2": 0.93, "optB88-vdW": 0.91, "HSE06-D3(BJ)": 0.92, "ωB97M-V": 1.21, "spread": "0.30 eV (31%)"}, "reaction_energy_eV": {"r²SCAN+rVV10": -1.1, "rev-vdW-DF2": -1.05, "optB88-vdW": -1.14, "HSE06-D3(BJ)": -1.27, "ωB97M-V": -1.08, "spread": "0.22 eV (20%)"}, "vibrations": "calculated", "log10_prefactor_per_second_at_500_C": 12.1, "notes_on_the_results": {"doubts": ["By r²SCAN+rVV10 at 500 °C its product mostly falls back, so its rate rests on the assumed further step, and would be higher if that is quicker."]}}, "log10_rate_of_the_fastest_reaction_per_site_per_second": {"r²SCAN+rVV10": [-5.0, -4.9, -5.4], "rev-vdW-DF2": [-5.1, -5.1, -5.7], "optB88-vdW": [-4.7, -4.6, -5.2], "HSE06-D3(BJ)": [-4.6, -4.1, -4.5], "ωB97M-V": [-4.6, -5.5, -5.6], "spread": [0.5, 1.4, 1.2]}, "other_reactions": [{"equation": "GeH₄ → GeH₃* + H*, opening one of the face's Si–O bonds", "r²SCAN+rVV10": {"top_eV": 0.27, "reaction_energy_eV": -1.1}, "notes_on_the_results": {"doubts": ["At 500 °C its product mostly falls back."]}}, {"equation": "O–H* + GeH₄ → O–GeH₃* + H₂", "r²SCAN+rVV10": {"top_eV": 1.6, "reaction_energy_with_the_by_product_in_the_gas_eV": -0.34}}]}}, "comparison": {"about": "These are calculated steps on ideal slabs, and no forecast of whether or where a film grows, even where the methods agree. A rule that we built on such steps called 22 of 50 published cases of selective deposition rightly (44%), where always saying “no selectivity” gets 25. What follows comes from the same states as the rates above. The precursor's uptake is how often an empty site gains it for at least a second. Where the bound molecule stays that long, every collision is assumed to count, less any that a calculated saddle before that state turns back. Otherwise it's the collisions times the chance of its likeliest reaction that leaves its central atom there. It has a range where a product can fall back or carry that atom off, or where the whole molecule, if it ignored its neighbours, would fill most sites but leaves within a second, as the further step that uses that state up takes a second or no time. Where r²SCAN+rVV10 has a by-product leave within that second, its calculated exit is the further step, and gives no range.", "log10_of_the_precursor's_uptake_on_bare Si_over_that_on_dried SiO₂": {"r²SCAN+rVV10": ["4.0 to 7.4", "3.5 to 7.2", "2.9 to 7.4"], "rev-vdW-DF2": ["3.4 to 6.9", "3.0 to 6.9", "1.8 to 6.6"], "optB88-vdW": ["2.9 to 6.8", "2.5 to 6.6", "1.7 to 6.6"], "HSE06-D3(BJ)": ["4.0 to 7.5", "3.6 to 7.0", "2.9 to 6.8"], "spread": [1.1, 1.1, 1.2]}, "at_500_C": "By r²SCAN+rVV10, on bare Si the precursor is taken up by reacting (GeH₄ → GeH₃* + H* (one of its paths)), at about 10^2 s⁻¹. On bare Si a reaction whose path wasn't found could be faster. On dried SiO₂ the precursor is taken up by reacting (GeH₄ → GeH₃* + H*, with the H going to the face's O, opening one of the face's Si–O bonds), at about 10^-5 s⁻¹, or at about 10^-1 s⁻¹ if the product of another path (GeH₄ → GeH₃* + H*, opening one of the face's Si–O bonds), which can fall back, is used up at once. Its calculated uptake is at least tenfold faster on bare Si by all 4 methods."}, "run_times": {"about": "Measured hours of all the calculations that this pair draws on, most of which other records share. A card is a GPU.", "programs": ["dft", "PET-MAD-S 1.6.0", "simple-dftd3 1.7"], "r²SCAN+rVV10": {"core_hours": 83.65}, "rev-vdW-DF2": {"core_hours": 5.82}, "optB88-vdW": {"core_hours": 6.05}, "HSE06-D3(BJ)": {"core_hours": 29.27}, "ωB97M-V": {"core_hours": 48.57}, "searches, and other runs": {"core_hours": 59.12, "card_hours": 0.08}}}